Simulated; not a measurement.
{"formula": "NaI", "space_group": "Fm-3m", "property": "sound speeds, the Debye temperature, and rough estimates of the thermal conductivity", "method": {"name": "Christoffel's equation for sound, starting from the crystal as relaxed in vdW-DF-cx", "program": "VASP 6.6.1", "run_in": "vdW-DF-cx", "by_quantity": ["Debye temperature, longitudinal speed of sound, transverse speed of sound: vdW-DF-cx, from the elastic constants"], "in_general": "The elastic constants, from strained cells in the ground state's own method, give the speeds and the Debye temperature. Cahill's model gives the conductivity of a glass, and Slack's formula a rough one for the crystal, with no scattering calculated and the anharmonicity guessed from Poisson's ratio. In our test on 51 measured crystals, with r²SCAN's elastic constants, Slack's was typically off by a factor of 2.6, either way. The ground state's own program gives the stresses. Our own scripts fit the elastic constants to them, and apply the published formulas."}, "structure": {"cell": {"a": 6.464}, "sites": [["Na", "4a", 0, 0, 0], ["I", "4b", 0.5, 0.5, 0.5]], "relaxed_in": "vdW-DF-cx", "starting_structure": "a measured one from the Crystallography Open Database"}, "values": {"longitudinal_sound_speed_of_a_polycrystal_in_km/s": 2.81, "shear_sound_speed_of_a_polycrystal_in_km/s": 1.61, "Debye_mean_of_the_sound_speeds_in_km/s": 1.76, "highest_sound_speed_in_any_direction_in_km/s": 3.16, "lowest_sound_speed_in_any_direction_in_km/s": 1.37, "acoustic_impedance_of_a_polycrystal_in_MRayl": 10.4, "Debye_temperature_from_the_elastic_constants_in_K": 162, "least_lattice_thermal_conductivity_at_300_K_by_Cahill's_model_in_W/(m_K)": 0.32, "lattice_thermal_conductivity_at_300_K_by_Slack's_formula_in_W/(m_K)": 3.0}, "notes_on_the_results": {"notes": ["Sound, from the elastic constants by VASP's vdW-DF-cx: in a polycrystal 2.81 km/s lengthwise and 1.61 in shear, from a bulk modulus of 16.4 GPa, a shear modulus of 9.6 GPa and a density of 3.69 g/cm³. Its acoustic impedance is 10.4 MRayl.", "The three waves' speeds in km/s are 3.16, 1.37 and 1.37 along a. Over all directions they range from 1.37 to 3.16.", "Debye temperature: 162 K, from a mean speed of 1.76 km/s, which is over the single crystal's directions and weights the slowest waves most.", "Cahill's model gives 0.32 W/(m K) at 300 K for the conductivity that its lattice would have as a glass, which is roughly the least that it could have.", "Slack's formula gives 3 W/(m K) at 300 K, for 2 atoms in the primitive cell and a Grüneisen parameter of 1.53, which is only guessed from Poisson's ratio, 0.26. No scattering of phonons was calculated."]}, "run_times": {"this_calculation": ["The learned potential PET-OMat, finite-difference Hessian to precondition DFT's relaxation, 2 runs (2 atoms): 1 s each on 4 vCPUs (AMD EPYC).", "VASP, vdW-DF-cx relaxation in a fixed cell for the elastic constants, 2 runs (2 atoms, 7×7×7 k-mesh, 1 step): 14 to 19 s each on 16 vCPUs.", "Together these used 8.9 vCPU-minutes."]}}